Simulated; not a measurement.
{"formula": "C14H15NO5S", "space_group": "Cc", "property": "band gap", "method": {"name": "HSE06, without phonons or spin–orbit coupling, but for the values that name the coupling", "program": "dft", "known_error": ""}, "notes": ["Coordinates of k are in the reciprocal axes of the conventional cell."], "structure": {"cell": {"a": 11.097, "b": 20.061, "c": 7.517, "beta": 130.14}, "sites": [["C", "4a", 0, 0.0102, 0], ["C", "4a", 0.0156, 0.2103, 0.3801], ["C", "4a", 0.0125, 0.4123, 0.804], ["C", "4a", 0.0542, 0.1097, 0.6199], ["C", "4a", 0.0524, 0.4699, 0.3515], ["C", "4a", 0.1289, 0.1568, 0.5542], ["C", "4a", 0.1613, 0.4004, 0.013], ["C", "4a", 0.2028, 0.4791, 0.5701], ["C", "4a", 0.2562, 0.3551, 0.6661], ["C", "4a", 0.2537, 0.455, 0.142], ["C", "4a", 0.3046, 0.4265, 0.7292], ["C", "4a", 0.3662, 0.315, 0.6483], ["C", "4a", 0.4472, 0.4422, 0.9404], ["C", "4a", 0.4569, 0.0235, 0.2188], ["H", "4a", 0.0084, 0.4202, 0.2841], ["H", "4a", 0.0761, 0.2426, 0.343], ["H", "4a", 0.0952, 0.1892, 0.9683], ["H", "4a", 0.146, 0.0846, 0.783], ["H", "4a", 0.1357, 0.3514, 0.503], ["H", "4a", 0.1747, 0.1274, 0.4866], ["H", "4a", 0.1546, 0.1218, 0.1514], ["H", "4a", 0.2051, 0.3505, 0.0774], ["H", "4a", 0.2308, 0.1811, 0.7129], ["H", "4a", 0.2569, 0.3319, 0.7991], ["H", "4a", 0.3008, 0.2718, 0.5376], ["H", "4a", 0.3411, 0.0158, 0.0514], ["H", "4a", 0.3955, 0.345, 0.5593], ["H", "4a", 0.4816, 0.2581, 0.9609], ["H", "4a", 0.4849, 0.3605, 0.148], ["O", "4a", 0.1274, 0.0303, 0.1769], ["O", "4a", 0.3586, 0.2552, 0.1961], ["O", "4a", 0.3992, 0.4409, 0.3462], ["O", "4a", 0.4172, 0.1418, 0.1696], ["O", "4a", 0.4423, 0.1742, 0.5093], ["N", "4a", 0.1738, 0.1705, 0.1318], ["S", "4a", 0.3536, 0.19, 0.2691]], "relaxed_in": "r²SCAN+rVV10", "starting_structure": "a measured one from the Crystallography Open Database"}, "values": {"band_gap_eV": 3.64, "gap_type": "direct", "valence_top_at": "zone-boundary point k = (0.5, 0.5, 0)", "conduction_bottom_at": "zone-boundary point k = (0.5, 0.5, 0)", "least_direct_gap_eV": 3.64, "band_gap_with_spin_orbit_eV": 3.64}, "ground_state": {"method": "r²SCAN+rVV10", "program": "dft", "energy_above_hull_meV_per_atom": 206, "band_gap_eV": 2.93, "magnetic_order": "none"}, "notes_on_the_results": {"notes": ["Spin–orbit coupling doesn't change the gap in r²SCAN on this structure, and so is taken not to change HSE06's.", "The remaining notes are on the crystal's structure and ground state.", "Its volume ends 6% smaller than in the measured structure from which it began. The calculation leaves out thermal and zero-point expansion."]}, "run_times": {"this_property": ["HSE06 single point with band energies (72 atoms, 16 k-points, bands at 2 k-points): 72 s on 32 vCPUs (Intel Xeon).", "r²SCAN single point, 2 runs (72 atoms): 13 s (16 k-points) and 50 s (60 k-points) on 16 vCPUs (Intel Xeon).", "r²SCAN single point with band energies, 3 runs (72 atoms, 16 k-points): from 31 s (bands at 60 k-points) to 52 s (bands at 34 k-points) on 16 vCPUs, summing to 2.2 min.", "r²SCAN+SOC single point with band energies (72 atoms, 16 k-points, with a search for the band edges over many further k-points): 6.9 min on 16 vCPUs (Intel Xeon).", "Together these used 3.4 vCPU-hours.", "Of these, the runs added for a study of the band edges with spin–orbit coupling (methods run: r²SCAN, r²SCAN+SOC) used 2.7 vCPU-hours.", "A calculation may also rest on runs that weren't added for it."]}}